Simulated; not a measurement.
{"formula": "Ca6Pd2Sn", "space_group": "Immm", "property": "electric field gradients and quadrupole couplings", "method": {"name": "r²SCAN", "program": "our DFT code", "known_error": "In our tests on 74 crystals, 83 quadrupole couplings of various elements lay typically 10% from the measured ones, and within 25% four times in five, though small ones can be far off."}, "notes": ["The gradients are for atoms at rest. Vzz is the tensor's principal value of largest size. A coupling is the size of eQVzz/h, for the isotope's tabulated quadrupole moment Q (Stone, IAEA, INDC(NDS)-0833, 2021). A site's number counts its element's sites in the structure's order.", "Spin–orbit coupling is left out, which can move the gradients at and beside Sn. In our tests it moved some heavy elements' by next to nothing, and Bi's in Bi₂Se₃ by over half."], "caution": "Some of these results are doubtful; see the notes after them.", "structure": {"cell": {"a": 9.688, "b": 9.923, "c": 10.842}, "sites": [["Ca", "8l", 0, 0.3012, 0.2401], ["Ca", "8m", 0.1912, 0, 0.167], ["Ca", "8n", 0.2877, 0.3203, 0], ["Pd", "4g", 0, 0.1575, 0], ["Pd", "4i", 0, 0, 0.3726], ["Sn", "2b", 0, 0.5, 0.5], ["Sn", "2d", 0.5, 0, 0.5]], "relaxed_in": "r²SCAN", "starting_structure": "a calculated one from the Alexandria database"}, "values": {"sites": {"Ca1": {"Vzz_1e21_V_per_m2": 1.63, "asymmetry": 0.41, "Vzz_axis": "along a", "isotope": "43Ca", "quadrupole_coupling_size_MHz": 1.6, "highest_NQR_line_MHz": 0.338}, "Ca2": {"Vzz_1e21_V_per_m2": -1.33, "asymmetry": 0.08, "Vzz_axis": "towards a neighbouring Pd", "isotope": "43Ca", "quadrupole_coupling_size_MHz": 1.32, "highest_NQR_line_MHz": 0.282}, "Ca3": {"Vzz_1e21_V_per_m2": -1.93, "asymmetry": 0.1, "Vzz_axis": "towards a neighbouring Pd", "isotope": "43Ca", "quadrupole_coupling_size_MHz": 1.9, "highest_NQR_line_MHz": 0.408}, "Pd1": {"Vzz_1e21_V_per_m2": -8.14, "asymmetry": 0.5, "isotope": "105Pd", "quadrupole_coupling_size_MHz": 130, "highest_NQR_line_MHz": 37.3}, "Pd2": {"Vzz_1e21_V_per_m2": -4.24, "asymmetry": 0.77, "isotope": "105Pd", "quadrupole_coupling_size_MHz": 67.7, "highest_NQR_line_MHz": 18.6}, "Sn1": {"Vzz_1e21_V_per_m2": -4.92, "asymmetry": 0.78}, "Sn2": {"Vzz_1e21_V_per_m2": 15.8, "asymmetry": 0.12}}}, "ground_state": {"method": "r²SCAN", "program": "our DFT code", "energy_above_hull_meV_per_atom": 44, "magnetic_order": "none"}, "notes_on_the_results": {"notes": ["The gradient at Pd1 and Pd2 is what is left of large parts that cancel. In our repeats of gradients over 0.3 × 10²¹ V/m² that passed our other checks, our DFT code's and VASP's sizes differed by over a quarter at 3 of 36 sites of Pd and 12 of 55 of Pt.", "At Pd1, Pd2, Sn1 and Sn2, a coarser mesh of k-points may change the gradient by up to a quarter, or by 0.04 × 10²¹ V/m² where it is small."]}, "run_times": {"this_property": ["Our DFT code, r²SCAN single point with electric field gradients, 2 runs (18 atoms): 19 s (192 k-points) and 43 s (384 k-points) on 16 vCPUs (AMD EPYC)."]}}